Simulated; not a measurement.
{"material": "monolayer PdSe₂ on TaN(110)", "family": "contacts to monolayer semiconductors", "design": {"channel": "PdSe2", "contact": "TaN", "face": "(110)"}, "system": "monolayer PdSe₂ on TaN(110)", "channel": "PdSe₂", "contact": "TaN", "contact_structure": "rock salt", "contact_face": "(110)", "method": "One unstrained sheet on a slab of the contact, relaxed in r²SCAN+rVV10 by our DFT code, with 0.1 eV of Gaussian smearing, from a structure that the learned potential PET-MAD had chosen and relaxed. The free sheet's HSE06 band edges, with spin–orbit shifts from r²SCAN in VASP, are placed by the electrostatic potential at the sheet's innermost atoms. The values are the cells' weighted mean.", "check_against_measurements": {"summary": "Against published spectra of 18 monolayers on clean conductors (such as those of Bruix et al.), hole barriers were 0.20 eV off (root mean square, and 0.64 at worst), and the change from one channel to another 0.13 eV off, while three monolayer transistors' electron barriers (Xing et al. and Liu et al.) were 0.16 to 0.63 eV under the calculated ones. The change from one contact to another is much less sure: in those spectra it was 0.23 eV off, no better than predicting no change (0.20), and in devices, mostly of thicker flakes that were calculated as one sheet, it was 0.34 eV off against 0.42, a gain that rests on one laboratory's series, with only 5 of 14 large calculated changes measured at half their size or more. One more measured contact gave no result, as its relaxation didn't settle. A later comparison, with one spectrum each of MoSSe, WSSe, PtTe₂, phosphorene, arsenene and PbI₂ (such as that of Sakano et al.), was worse: their hole barriers were 0.38 eV off (0.73 for phosphorene), and a change of channel 0.41 eV, against 0.73 for predicting none. Beyond those, only the dichalcogenides of Mo and W, PtSe₂, InSe and GaSe were compared. The other properties, the metallic compounds and most of the other contacts weren't.", "properties": {"electron barrier": {"bar": "missed, with an error of 0.23 eV in a change of contact in spectra, against 0.20 for predicting no change, though it met the bar in devices and, over all the spectra, for a change of channel", "least_change_taken_as_resolved": "0.45 eV"}, "hole barrier": {"bar": "missed, with an error of 0.23 eV in a change of contact in spectra, against 0.20 for predicting no change, though it met the bar in devices and, over all the spectra, for a change of channel", "least_change_taken_as_resolved": "0.45 eV"}}, "failed": {"a barrier's change between two contacts, against spectra": "an error in a change of 0.23 eV, against a bar of 0.40 and 0.20 for predicting no change, though it beat that against devices"}}, "limits": "This is an ideal, clean and static contact to an undoped sheet, unlike a metal that is evaporated straight onto one. The free sheet's edges are moved rigidly, which leaves out the contact's screening of the gap and the mixing of their states. Barriers read from transistors can be far lower. Only pure Fe, Co and Ni have spin, and no charge density wave is looked for, though a contact's free top layer can relax into one. The sheet can shift one thin slab's work function by up to about 0.3 eV.", "caution": "Some of these results are doubtful; see the notes after them.", "definitions": "The electron barrier is the sheet's conduction edge less the Fermi level, and the hole barrier the Fermi level less its valence edge. The spacing is between the two facing planes of atoms. The work of separation parts the two without letting either relax.", "free_sheet": {"structure": "pentagonal", "lattice_A": [5.642, 5.847], "ionisation_energy_eV": 5.971, "electron_affinity_eV": 3.726}, "values": {"electron_barrier_eV": 1.411, "hole_barrier_eV": 0.834, "work_function_of_slab_underside_eV": 4.425, "vacuum_level_change_on_adding_sheet_eV": 0.8, "rigid_work_of_separation_J_per_m2": 4.827, "spacing_between_outer_planes_A": 2.355}, "cells": [{"contact_thickness": "6 planes", "contact_strains": [0.0238, -0.0135], "area_A2": 164.92, "weight": 0.5, "values": {"electron_barrier_eV": 1.388, "hole_barrier_eV": 0.857, "work_function_of_slab_underside_eV": 4.565, "vacuum_level_change_on_adding_sheet_eV": 0.633, "rigid_work_of_separation_J_per_m2": 4.826, "spacing_between_outer_planes_A": 2.354}, "largest_force_eV_per_A": 0.04, "structure_from_learned_potential": {"cell_A": [[-11.283, 5.847, 0.0], [-5.642, -11.693, 0.0], [0.0, 0.0, 26.772]], "symbols": ["Se", "Se", "Pd", "Pd", "Se", "Se", "Se", "Se", "Pd", "Pd", "Se", "Se", "Se", "Se", "Pd", "Pd", "Se", "Se", "Se", "Se", "Pd", "Pd", "Se", "Se", "Se", "Se", "Pd", "Pd", "Se", "Se", "Ta", "Ta", "Ta", "Ta", "Ta", "Ta", "Ta", "Ta", "Ta", "Ta", "Ta", "Ta", "N", "N", "N", "N", "N", "N", "N", "N", "N", "N", "N", "N", "Ta", "Ta", "Ta", "Ta", "Ta", "Ta", "Ta", "Ta", "Ta", "Ta", "Ta", "Ta", "N", "N", "N", "N", "N", "N", "N", "N", "N", "N", "N", "N", "Ta", "Ta", "Ta", "Ta", "Ta", "Ta", "Ta", "Ta", "Ta", "Ta", "Ta", "Ta", "N", "N", "N", "N", "N", "N", "N", "N", "N", "N", "N", "N", "Ta", "Ta", "Ta", "Ta", "Ta", "Ta", "Ta", "Ta", "Ta", "Ta", "Ta", "Ta", "N", "N", "N", "N", "N", "N", "N", "N", "N", "N", "N", "N", "Ta", "Ta", "Ta", "Ta", "Ta", "Ta", "Ta", "Ta", "Ta", "Ta", "Ta", "Ta", "N", "N", "N", "N", "N", "N", "N", "N", "N", "N", "N", "N", "Ta", "Ta", "Ta", "Ta", "Ta", "Ta", "Ta", "Ta", "Ta", "Ta", "Ta", "Ta", "N", "N", "N", "N", "N", "N", "N", "N", "N", "N", "N", "N"], "positions_A": [[-22.694, -14.484, 19.772], [-22.426, -12.153, 19.721], [-21.094, -13.493, 18.246], [-18.707, -10.16, 17.792], [-20.643, -8.659, 16.748], [-20.105, -11.845, 16.782], [-23.628, -8.861, 19.02], [-22.375, -5.39, 18.97], [-21.528, -7.692, 18.857], [-18.683, -5.058, 17.234], [-21.071, -4.624, 17.024], [-19.318, -6.588, 19.321], [-17.087, -14.197, 19.421], [-16.931, -11.991, 18.425], [-15.814, -13.881, 17.198], [-13.101, -10.684, 17.677], [-15.402, -10.053, 16.833], [-13.637, -12.98, 16.979], [-17.821, -8.44, 19.319], [-16.367, -5.588, 17.294], [-16.897, -7.96, 17.014], [-11.91, -4.382, 17.827], [-13.794, -3.126, 16.832], [-12.915, -6.292, 16.723], [-12.191, -8.652, 18.673], [-10.521, -6.082, 18.961], [-10.121, -8.074, 17.533], [-6.946, -5.254, 18.077], [-8.78, -4.452, 16.682], [-7.632, -7.475, 16.898], [-10.334, 2.919, 14.666], [-13.611, -1.46, 14.732], [-9.549, -0.094, 14.856], [-5.406, 1.443, 14.789], [-12.944, -4.462, 14.918], [-8.284, -2.707, 14.895], [-4.211, -1.499, 14.618], [-0.215, -0.019, 14.947], [-11.851, -7.368, 14.682], [-7.76, -5.872, 14.738], [-3.608, -4.49, 14.827], [-6.774, -8.913, 14.939], [-6.373, -2.216, 14.573], [-9.862, -6.644, 14.62], [-5.647, -5.175, 14.681], [-12.686, 2.1, 14.554], [-8.881, -9.55, 14.58], [-4.851, -8.169, 14.613], [-11.668, -0.789, 14.704], [-7.387, 0.729, 14.649], [-2.22, -0.746, 14.618], [-15.047, -5.196, 14.514], [-11.037, -3.82, 14.568], [-8.382, 3.596, 14.58], [-1.894, -2.302, 13.25], [-5.272, -6.685, 13.245], [-12.28, 0.63, 13.239], [-8.034, 2.072, 13.188], [-15.61, -3.748, 13.212], [-11.342, -2.303, 13.234], [-7.077, -0.772, 13.2], [-2.857, 0.653, 13.208], [-14.63, -6.669, 13.184], [-10.413, -5.207, 13.204], [-6.153, -3.776, 13.173], [-9.459, -8.142, 13.21], [-9.23, -1.619, 13.288], [-12.536, -5.92, 13.294], [-8.316, -4.396, 13.321], [-4.041, -3.058, 13.238], [-5.949, 2.786, 13.202], [-7.356, -7.476, 13.334], [-3.14, -5.961, 13.27], [-10.176, 1.31, 13.284], [-5.001, -0.035, 13.26], [-6.409, -10.336, 13.285], [-13.491, -3.068, 13.284], [-11.114, 4.342, 13.277], [-4.231, -1.462, 11.713], [-7.522, -5.847, 11.713], [-3.291, -4.385, 11.713], [-10.343, 2.923, 11.713], [-6.582, -8.77, 11.713], [-13.634, -1.462, 11.713], [-9.403, 0.0, 11.713], [-5.171, 1.462, 11.713], [0.0, 0.0, 11.713], [-12.694, -4.385, 11.713], [-8.462, -2.923, 11.713], [-11.753, -7.308, 11.713], [-11.518, -0.731, 11.603], [-14.809, -5.116, 11.603], [-10.578, -3.654, 11.603], [-6.347, -2.192, 11.603], [-8.227, 3.654, 11.603], [-9.638, -6.577, 11.603], [-5.406, -5.116, 11.603], [-12.458, 2.192, 11.603], [-7.287, 0.731, 11.603], [-8.697, -9.501, 11.603], [-4.466, -8.039, 11.603], [-2.116, -0.731, 11.603], [-6.817, -0.731, 10.09], [-10.108, -5.116, 10.09], [-5.877, -3.654, 10.09], [-1.646, -2.192, 10.09], [-9.168, -8.039, 10.09], [-4.936, -6.577, 10.09], [-11.988, 0.731, 10.09], [-7.757, 2.192, 10.09], [-2.586, 0.731, 10.09], [-15.279, -3.654, 10.09], [-11.048, -2.192, 10.09], [-14.339, -6.577, 10.09], [-2.821, -5.847, 10.075], [-6.112, -10.232, 10.075], [-13.164, -2.923, 10.075], [-8.932, -1.462, 10.075], [-10.813, 4.385, 10.075], [-12.223, -5.847, 10.075], [-7.992, -4.385, 10.075], [-3.761, -2.923, 10.075], [-9.873, 1.462, 10.075], [-5.642, 2.923, 10.075], [-7.052, -7.308, 10.075], [-4.701, 0.0, 10.075], [-9.403, 0.0, 8.389], [-12.694, -4.385, 8.389], [-8.462, -2.923, 8.389], [-4.231, -1.462, 8.389], [-11.753, -7.308, 8.389], [-7.522, -5.847, 8.389], [-3.291, -4.385, 8.389], [-10.343, 2.923, 8.389], [-5.171, 1.462, 8.389], [-6.582, -8.77, 8.389], [-13.634, -1.462, 8.389], [0.0, 0.0, 8.389], [-5.406, -5.116, 8.579], [-8.697, -9.501, 8.579], [-4.466, -8.039, 8.579], [-11.518, -0.731, 8.579], [-2.116, -0.731, 8.579], [-14.809, -5.116, 8.579], [-10.578, -3.654, 8.579], [-6.347, -2.192, 8.579], [-12.458, 2.192, 8.579], [-8.227, 3.654, 8.579], [-9.638, -6.577, 8.579], [-7.287, 0.731, 8.579], [-11.988, 0.731, 7.13], [-15.279, -3.654, 7.13], [-11.048, -2.192, 7.13], [-6.817, -0.731, 7.13], [-14.339, -6.577, 7.13], [-10.108, -5.116, 7.13], [-5.877, -3.654, 7.13], [-1.646, -2.192, 7.13], [-7.757, 2.192, 7.13], [-9.168, -8.039, 7.13], [-4.936, -6.577, 7.13], [-2.586, 0.731, 7.13], [-7.992, -4.385, 7.0], [-5.642, 2.923, 7.0], [-7.052, -7.308, 7.0], [-2.821, -5.847, 7.0], [-4.701, 0.0, 7.0], [-6.112, -10.232, 7.0], [-13.164, -2.923, 7.0], [-8.932, -1.462, 7.0], [-3.761, -2.923, 7.0], [-10.813, 4.385, 7.0], [-12.223, -5.847, 7.0], [-9.873, 1.462, 7.0]]}, "structure_after_dft": {"cell_A": [[-11.283, 5.847, 0.0], [-5.642, -11.693, 0.0], [0.0, 0.0, 26.772]], "symbols": ["Se", "Se", "Pd", "Pd", "Se", "Se", "Se", "Se", "Pd", "Pd", "Se", "Se", "Se", "Se", "Pd", "Pd", "Se", "Se", "Se", "Se", "Pd", "Pd", "Se", "Se", "Se", "Se", "Pd", "Pd", "Se", "Se", "Ta", "Ta", "Ta", "Ta", "Ta", "Ta", "Ta", "Ta", "Ta", "Ta", "Ta", "Ta", "N", "N", "N", "N", "N", "N", "N", "N", "N", "N", "N", "N", "Ta", "Ta", "Ta", "Ta", "Ta", "Ta", "Ta", "Ta", "Ta", "Ta", "Ta", "Ta", "N", "N", "N", "N", "N", "N", "N", "N", "N", "N", "N", "N", "Ta", "Ta", "Ta", "Ta", "Ta", "Ta", "Ta", "Ta", "Ta", "Ta", "Ta", "Ta", "N", "N", "N", "N", "N", "N", "N", "N", "N", "N", "N", "N", "Ta", "Ta", "Ta", "Ta", "Ta", "Ta", "Ta", "Ta", "Ta", "Ta", "Ta", "Ta", "N", "N", "N", "N", "N", "N", "N", "N", "N", "N", "N", "N", "Ta", "Ta", "Ta", "Ta", "Ta", "Ta", "Ta", "Ta", "Ta", "Ta", "Ta", "Ta", "N", "N", "N", "N", "N", "N", "N", "N", "N", "N", "N", "N", "Ta", "Ta", "Ta", "Ta", "Ta", "Ta", "Ta", "Ta", "Ta", "Ta", "Ta", "Ta", "N", "N", "N", "N", "N", "N", "N", "N", "N", "N", "N", "N"], "positions_A": [[-22.033, -14.302, 19.793], [-21.916, -12.0, 19.888], [-20.677, -13.136, 18.138], [-17.965, -9.24, 16.684], [-21.382, -8.981, 16.738], [-19.33, -11.564, 16.834], [-23.439, -9.264, 19.782], [-22.548, -6.1, 18.698], [-21.399, -8.164, 19.232], [-19.006, -6.666, 16.756], [-21.2, -5.542, 16.837], [-19.235, -6.987, 19.18], [-16.835, -15.116, 19.674], [-16.882, -12.926, 18.936], [-15.628, -14.473, 17.557], [-12.48, -9.642, 16.608], [-15.357, -10.039, 16.839], [-14.022, -12.875, 16.83], [-17.537, -8.575, 18.972], [-17.261, -4.556, 16.848], [-16.211, -7.177, 16.995], [-12.169, -4.734, 17.843], [-13.777, -3.114, 16.859], [-13.586, -6.427, 16.816], [-11.274, -8.666, 18.569], [-10.565, -6.388, 18.672], [-10.28, -7.759, 16.486], [-6.588, -5.321, 18.318], [-8.39, -4.502, 16.818], [-7.264, -7.409, 16.847], [-10.35, 2.953, 14.771], [-13.623, -1.443, 14.778], [-9.403, 0.009, 14.748], [-5.175, 1.509, 14.696], [-12.978, -4.61, 14.981], [-8.396, -2.778, 14.906], [-4.301, -1.546, 14.831], [0.018, -0.013, 14.733], [-12.166, -7.349, 14.91], [-7.578, -5.899, 14.783], [-3.416, -4.427, 14.847], [-6.555, -8.82, 14.854], [-6.492, -2.232, 14.58], [-9.828, -6.663, 14.606], [-5.63, -5.198, 14.615], [-12.715, 2.105, 14.593], [-8.843, -9.587, 14.593], [-4.659, -8.101, 14.597], [-11.657, -0.797, 14.61], [-7.436, 0.738, 14.612], [-2.318, -0.808, 14.61], [-15.002, -5.167, 14.526], [-10.947, -3.784, 14.593], [-8.433, 3.565, 14.555], [-1.994, -2.294, 13.184], [-5.273, -6.672, 13.186], [-12.3, 0.602, 13.192], [-8.055, 2.07, 13.134], [-15.578, -3.726, 13.166], [-11.374, -2.338, 13.238], [-7.114, -0.81, 13.196], [-2.879, 0.624, 13.156], [-14.66, -6.686, 13.128], [-10.427, -5.238, 13.312], [-6.206, -3.775, 13.163], [-9.478, -8.153, 13.208], [-9.248, -1.617, 13.333], [-12.58, -5.96, 13.31], [-8.343, -4.474, 13.377], [-4.112, -3.065, 13.296], [-5.989, 2.885, 13.337], [-7.377, -7.45, 13.353], [-3.163, -5.96, 13.339], [-10.222, 1.386, 13.327], [-4.999, -0.136, 13.353], [-6.429, -10.336, 13.332], [-13.471, -3.111, 13.37], [-11.167, 4.256, 13.277], [-4.231, -1.462, 11.818], [-7.522, -5.847, 11.818], [-3.291, -4.385, 11.818], [-10.343, 2.923, 11.818], [-6.582, -8.77, 11.818], [-13.634, -1.462, 11.818], [-9.403, 0.0, 11.818], [-5.171, 1.462, 11.818], [0.0, 0.0, 11.818], [-12.694, -4.385, 11.818], [-8.462, -2.923, 11.818], [-11.753, -7.308, 11.818], [-11.518, -0.731, 11.543], [-14.809, -5.116, 11.543], [-10.578, -3.654, 11.543], [-6.347, -2.192, 11.543], [-8.227, 3.654, 11.543], [-9.638, -6.577, 11.543], [-5.406, -5.116, 11.543], [-12.458, 2.192, 11.543], [-7.287, 0.731, 11.543], [-8.697, -9.501, 11.543], [-4.466, -8.039, 11.543], [-2.116, -0.731, 11.543], [-6.817, -0.731, 10.008], [-10.108, -5.116, 10.008], [-5.877, -3.654, 10.008], [-1.646, -2.192, 10.008], [-9.168, -8.039, 10.008], [-4.936, -6.577, 10.008], [-11.988, 0.731, 10.008], [-7.757, 2.192, 10.008], [-2.586, 0.731, 10.008], [-15.279, -3.654, 10.008], [-11.048, -2.192, 10.008], [-14.339, -6.577, 10.008], [-2.821, -5.847, 10.208], [-6.112, -10.232, 10.208], [-13.164, -2.923, 10.208], [-8.932, -1.462, 10.208], [-10.813, 4.385, 10.208], [-12.223, -5.847, 10.208], [-7.992, -4.385, 10.208], [-3.761, -2.923, 10.208], [-9.873, 1.462, 10.208], [-5.642, 2.923, 10.208], [-7.052, -7.308, 10.208], [-4.701, 0.0, 10.208], [-9.403, 0.0, 8.511], [-12.694, -4.385, 8.511], [-8.462, -2.923, 8.511], [-4.231, -1.462, 8.511], [-11.753, -7.308, 8.511], [-7.522, -5.847, 8.511], [-3.291, -4.385, 8.511], [-10.343, 2.923, 8.511], [-5.171, 1.462, 8.511], [-6.582, -8.77, 8.511], [-13.634, -1.462, 8.511], [0.0, 0.0, 8.511], [-5.406, -5.116, 8.478], [-8.697, -9.501, 8.478], [-4.466, -8.039, 8.478], [-11.518, -0.731, 8.478], [-2.116, -0.731, 8.478], [-14.809, -5.116, 8.478], [-10.578, -3.654, 8.478], [-6.347, -2.192, 8.478], [-12.458, 2.192, 8.478], [-8.227, 3.654, 8.478], [-9.638, -6.577, 8.478], [-7.287, 0.731, 8.478], [-11.988, 0.731, 7.146], [-15.279, -3.654, 7.146], [-11.048, -2.192, 7.146], [-6.817, -0.731, 7.146], [-14.339, -6.577, 7.146], [-10.108, -5.116, 7.146], [-5.877, -3.654, 7.146], [-1.646, -2.192, 7.146], [-7.757, 2.192, 7.146], [-9.168, -8.039, 7.146], [-4.936, -6.577, 7.146], [-2.586, 0.731, 7.146], [-7.992, -4.385, 7.062], [-5.642, 2.923, 7.062], [-7.052, -7.308, 7.062], [-2.821, -5.847, 7.062], [-4.701, 0.0, 7.062], [-6.112, -10.232, 7.062], [-13.164, -2.923, 7.062], [-8.932, -1.462, 7.062], [-3.761, -2.923, 7.062], [-10.813, 4.385, 7.062], [-12.223, -5.847, 7.062], [-9.873, 1.462, 7.062]]}}, {"contact_thickness": "7 planes", "contact_strains": [0.0238, -0.0135], "area_A2": 164.92, "weight": 0.5, "values": {"electron_barrier_eV": 1.434, "hole_barrier_eV": 0.811, "work_function_of_slab_underside_eV": 4.285, "vacuum_level_change_on_adding_sheet_eV": 0.967, "rigid_work_of_separation_J_per_m2": 4.828, "spacing_between_outer_planes_A": 2.356}, "largest_force_eV_per_A": 0.034, "structure_from_learned_potential": {"cell_A": [[-11.283, 5.847, 0.0], [-5.642, -11.693, 0.0], [0.0, 0.0, 28.319]], "symbols": ["Se", "Se", "Pd", "Pd", "Se", "Se", "Se", "Se", "Pd", "Pd", "Se", "Se", "Se", "Se", "Pd", "Pd", "Se", "Se", "Se", "Se", "Pd", "Pd", "Se", "Se", "Se", "Se", "Pd", "Pd", "Se", "Se", "Ta", "Ta", "Ta", "Ta", "Ta", "Ta", "Ta", "Ta", "Ta", "Ta", "Ta", "Ta", "N", "N", "N", "N", "N", "N", "N", "N", "N", "N", "N", "N", "Ta", "Ta", "Ta", "Ta", "Ta", "Ta", "Ta", "Ta", "Ta", "Ta", "Ta", "Ta", "N", "N", "N", "N", "N", "N", "N", "N", "N", "N", "N", "N", "Ta", "Ta", "Ta", "Ta", "Ta", "Ta", "Ta", "Ta", "Ta", "Ta", "Ta", "Ta", "N", "N", "N", "N", "N", "N", "N", "N", "N", "N", "N", "N", "Ta", "Ta", "Ta", "Ta", "Ta", "Ta", "Ta", "Ta", "Ta", "Ta", "Ta", "Ta", "N", "N", "N", "N", "N", "N", "N", "N", "N", "N", "N", "N", "Ta", "Ta", "Ta", "Ta", "Ta", "Ta", "Ta", "Ta", "Ta", "Ta", "Ta", "Ta", "N", "N", "N", "N", "N", "N", "N", "N", "N", "N", "N", "N", "Ta", "Ta", "Ta", "Ta", "Ta", "Ta", "Ta", "Ta", "Ta", "Ta", "Ta", "Ta", "N", "N", "N", "N", "N", "N", "N", "N", "N", "N", "N", "N", "Ta", "Ta", "Ta", "Ta", "Ta", "Ta", "Ta", "Ta", "Ta", "Ta", "Ta", "Ta", "N", "N", "N", "N", "N", "N", "N", "N", "N", "N", "N", "N"], "positions_A": [[-22.709, -11.908, 20.71], [-21.498, -8.419, 20.454], [-20.635, -10.725, 20.367], [-17.756, -8.001, 18.865], [-20.116, -7.583, 18.598], [-18.408, -9.527, 20.903], [-22.549, -5.73, 20.223], [-20.87, -3.148, 20.461], [-20.502, -5.178, 19.048], [-17.294, -2.365, 19.529], [-19.142, -1.504, 18.247], [-18.004, -4.597, 18.45], [-16.888, -11.356, 20.989], [-15.417, -8.502, 18.861], [-15.963, -10.866, 18.642], [-10.988, -7.285, 19.36], [-12.908, -6.071, 18.354], [-12.026, -9.172, 18.301], [-16.068, -5.575, 21.319], [-15.792, -3.298, 21.18], [-14.505, -4.668, 19.753], [-12.092, -1.38, 19.463], [-13.948, 0.085, 18.298], [-13.389, -3.048, 18.327], [-10.684, -5.406, 21.057], [-10.362, -3.176, 20.139], [-9.362, -5.101, 18.866], [-6.534, -1.875, 19.092], [-8.894, -1.259, 18.408], [-7.338, -4.051, 18.42], [-10.557, 2.927, 16.541], [-14.024, -1.577, 16.367], [-9.466, -0.033, 16.242], [-5.223, 1.397, 16.322], [-12.676, -4.376, 16.281], [-8.702, -3.07, 16.459], [-4.521, -1.448, 16.403], [-0.167, -0.152, 16.516], [-12.012, -7.397, 16.46], [-7.3, -5.694, 16.401], [-3.214, -4.384, 16.2], [-6.78, -8.766, 16.36], [-6.38, -2.17, 16.157], [-10.127, -6.754, 16.144], [-5.412, -5.124, 16.158], [-12.519, 2.204, 16.218], [-8.95, -9.587, 16.192], [-4.723, -8.106, 16.293], [-11.676, -0.794, 16.123], [-7.483, 0.664, 16.16], [-2.297, -0.784, 16.063], [-15.229, -5.262, 16.214], [-10.713, -3.686, 16.253], [-8.456, 3.57, 16.034], [-1.893, -2.279, 14.775], [-5.207, -6.683, 14.73], [-12.211, 0.643, 14.808], [-8.009, 2.073, 14.744], [-15.611, -3.761, 14.787], [-11.322, -2.262, 14.813], [-7.116, -0.811, 14.72], [-2.848, 0.635, 14.758], [-14.646, -6.645, 14.739], [-10.402, -5.209, 14.803], [-6.123, -3.701, 14.743], [-9.496, -8.138, 14.753], [-9.222, -1.64, 14.882], [-12.547, -5.988, 14.824], [-8.291, -4.586, 14.906], [-4.051, -2.945, 14.828], [-5.95, 2.815, 14.852], [-7.398, -7.354, 14.902], [-3.085, -5.949, 14.792], [-10.133, 1.419, 14.825], [-5.018, -0.107, 14.767], [-6.412, -10.364, 14.912], [-13.485, -3.042, 14.814], [-11.091, 4.277, 14.865], [-4.231, -1.462, 13.291], [-7.522, -5.847, 13.291], [-3.291, -4.385, 13.291], [-10.343, 2.923, 13.291], [-6.582, -8.77, 13.291], [-13.634, -1.462, 13.291], [-9.403, 0.0, 13.291], [-5.171, 1.462, 13.291], [0.0, 0.0, 13.291], [-12.694, -4.385, 13.291], [-8.462, -2.923, 13.291], [-11.753, -7.308, 13.291], [-11.518, -0.731, 13.189], [-14.809, -5.116, 13.189], [-10.578, -3.654, 13.189], [-6.347, -2.192, 13.189], [-8.227, 3.654, 13.189], [-9.638, -6.577, 13.189], [-5.406, -5.116, 13.189], [-12.458, 2.192, 13.189], [-7.287, 0.731, 13.189], [-8.697, -9.501, 13.189], [-4.466, -8.039, 13.189], [-2.116, -0.731, 13.189], [-6.817, -0.731, 11.637], [-10.108, -5.116, 11.637], [-5.877, -3.654, 11.637], [-1.646, -2.192, 11.637], [-9.168, -8.039, 11.637], [-4.936, -6.577, 11.637], [-11.988, 0.731, 11.637], [-7.757, 2.192, 11.637], [-2.586, 0.731, 11.637], [-15.279, -3.654, 11.637], [-11.048, -2.192, 11.637], [-14.339, -6.577, 11.637], [-2.821, -5.847, 11.693], [-6.112, -10.232, 11.693], [-13.164, -2.923, 11.693], [-8.932, -1.462, 11.693], [-10.813, 4.385, 11.693], [-12.223, -5.847, 11.693], [-7.992, -4.385, 11.693], [-3.761, -2.923, 11.693], [-9.873, 1.462, 11.693], [-5.642, 2.923, 11.693], [-7.052, -7.308, 11.693], [-4.701, 0.0, 11.693], [-9.403, 0.0, 10.144], [-12.694, -4.385, 10.144], [-8.462, -2.923, 10.144], [-4.231, -1.462, 10.144], [-11.753, -7.308, 10.144], [-7.522, -5.847, 10.144], [-3.291, -4.385, 10.144], [-10.343, 2.923, 10.144], [-5.171, 1.462, 10.144], [-6.582, -8.77, 10.144], [-13.634, -1.462, 10.144], [0.0, 0.0, 10.144], [-5.406, -5.116, 10.03], [-8.697, -9.501, 10.03], [-4.466, -8.039, 10.03], [-11.518, -0.731, 10.03], [-2.116, -0.731, 10.03], [-14.809, -5.116, 10.03], [-10.578, -3.654, 10.03], [-6.347, -2.192, 10.03], [-12.458, 2.192, 10.03], [-8.227, 3.654, 10.03], [-9.638, -6.577, 10.03], [-7.287, 0.731, 10.03], [-11.988, 0.731, 8.378], [-15.279, -3.654, 8.378], [-11.048, -2.192, 8.378], [-6.817, -0.731, 8.378], [-14.339, -6.577, 8.378], [-10.108, -5.116, 8.378], [-5.877, -3.654, 8.378], [-1.646, -2.192, 8.378], [-7.757, 2.192, 8.378], [-9.168, -8.039, 8.378], [-4.936, -6.577, 8.378], [-2.586, 0.731, 8.378], [-7.992, -4.385, 8.62], [-5.642, 2.923, 8.62], [-7.052, -7.308, 8.62], [-2.821, -5.847, 8.62], [-4.701, 0.0, 8.62], [-6.112, -10.232, 8.62], [-13.164, -2.923, 8.62], [-8.932, -1.462, 8.62], [-3.761, -2.923, 8.62], [-10.813, 4.385, 8.62], [-12.223, -5.847, 8.62], [-9.873, 1.462, 8.62], [-3.291, -4.385, 7.15], [-6.582, -8.77, 7.15], [-13.634, -1.462, 7.15], [-9.403, 0.0, 7.15], [0.0, 0.0, 7.15], [-12.694, -4.385, 7.15], [-8.462, -2.923, 7.15], [-4.231, -1.462, 7.15], [-10.343, 2.923, 7.15], [-11.753, -7.308, 7.15], [-7.522, -5.847, 7.15], [-5.171, 1.462, 7.15], [-10.578, -3.654, 7.0], [-8.227, 3.654, 7.0], [-9.638, -6.577, 7.0], [-5.406, -5.116, 7.0], [-7.287, 0.731, 7.0], [-8.697, -9.501, 7.0], [-4.466, -8.039, 7.0], [-11.518, -0.731, 7.0], [-6.347, -2.192, 7.0], [-2.116, -0.731, 7.0], [-14.809, -5.116, 7.0], [-12.458, 2.192, 7.0]]}, "structure_after_dft": {"cell_A": [[-11.283, 5.847, 0.0], [-5.642, -11.693, 0.0], [0.0, 0.0, 28.319]], "symbols": ["Se", "Se", "Pd", "Pd", "Se", "Se", "Se", "Se", "Pd", "Pd", "Se", "Se", "Se", "Se", "Pd", "Pd", "Se", "Se", "Se", "Se", "Pd", "Pd", "Se", "Se", "Se", "Se", "Pd", "Pd", "Se", "Se", "Ta", "Ta", "Ta", "Ta", "Ta", "Ta", "Ta", "Ta", "Ta", "Ta", "Ta", "Ta", "N", "N", "N", "N", "N", "N", "N", "N", "N", "N", "N", "N", "Ta", "Ta", "Ta", "Ta", "Ta", "Ta", "Ta", "Ta", "Ta", "Ta", "Ta", "Ta", "N", "N", "N", "N", "N", "N", "N", "N", "N", "N", "N", "N", "Ta", "Ta", "Ta", "Ta", "Ta", "Ta", "Ta", "Ta", "Ta", "Ta", "Ta", "Ta", "N", "N", "N", "N", "N", "N", "N", "N", "N", "N", "N", "N", "Ta", "Ta", "Ta", "Ta", "Ta", "Ta", "Ta", "Ta", "Ta", "Ta", "Ta", "Ta", "N", "N", "N", "N", "N", "N", "N", "N", "N", "N", "N", "N", "Ta", "Ta", "Ta", "Ta", "Ta", "Ta", "Ta", "Ta", "Ta", "Ta", "Ta", "Ta", "N", "N", "N", "N", "N", "N", "N", "N", "N", "N", "N", "N", "Ta", "Ta", "Ta", "Ta", "Ta", "Ta", "Ta", "Ta", "Ta", "Ta", "Ta", "Ta", "N", "N", "N", "N", "N", "N", "N", "N", "N", "N", "N", "N", "Ta", "Ta", "Ta", "Ta", "Ta", "Ta", "Ta", "Ta", "Ta", "Ta", "Ta", "Ta", "N", "N", "N", "N", "N", "N", "N", "N", "N", "N", "N", "N"], "positions_A": [[-22.45, -12.197, 21.4], [-21.586, -9.024, 20.287], [-20.43, -11.076, 20.822], [-18.045, -9.582, 18.326], [-20.26, -8.478, 18.403], [-18.271, -9.896, 20.75], [-21.572, -5.773, 20.057], [-20.875, -3.49, 20.158], [-20.613, -4.832, 17.948], [-16.867, -2.396, 19.923], [-18.639, -1.55, 18.402], [-17.532, -4.469, 18.42], [-16.614, -11.527, 20.565], [-16.297, -7.483, 18.432], [-15.268, -10.103, 18.587], [-11.209, -7.67, 19.413], [-12.812, -6.032, 18.449], [-12.651, -9.362, 18.42], [-15.433, -5.547, 21.399], [-15.299, -3.247, 21.508], [-14.072, -4.38, 19.751], [-11.392, -0.475, 18.274], [-14.787, -0.203, 18.33], [-12.768, -2.808, 18.4], [-10.22, -6.376, 21.253], [-10.287, -4.189, 20.508], [-9.02, -5.732, 19.137], [-5.922, -0.899, 18.147], [-8.785, -1.255, 18.42], [-7.45, -4.096, 18.409], [-10.305, 2.929, 16.317], [-13.763, -1.48, 16.428], [-9.444, 0.021, 16.346], [-5.663, 1.384, 16.465], [-12.699, -4.375, 16.336], [-8.449, -2.921, 16.32], [-4.212, -1.423, 16.263], [0.063, -0.021, 16.414], [-12.04, -7.55, 16.588], [-7.4, -5.704, 16.477], [-3.337, -4.463, 16.416], [-6.611, -8.814, 16.35], [-6.484, -2.176, 16.198], [-10.029, -6.719, 16.184], [-5.514, -5.141, 16.166], [-12.643, 2.11, 16.183], [-8.797, -9.515, 16.195], [-4.63, -8.102, 16.186], [-11.744, -0.814, 16.178], [-7.525, 0.638, 16.149], [-2.21, -0.808, 16.167], [-14.947, -5.16, 16.185], [-10.685, -3.714, 16.198], [-8.401, 3.607, 16.115], [-1.92, -2.285, 14.75], [-5.247, -6.688, 14.743], [-12.318, 0.614, 14.746], [-8.073, 2.091, 14.695], [-15.587, -3.746, 14.772], [-11.339, -2.334, 14.786], [-7.114, -0.85, 14.7], [-2.887, 0.661, 14.854], [-14.62, -6.645, 14.734], [-10.414, -5.259, 14.844], [-6.164, -3.727, 14.767], [-9.464, -8.134, 14.876], [-9.267, -1.535, 14.908], [-12.504, -6.035, 14.95], [-8.295, -4.541, 14.915], [-4.039, -3.062, 14.925], [-5.971, 2.817, 14.899], [-7.385, -7.382, 14.947], [-3.158, -5.971, 14.868], [-10.212, 1.35, 14.859], [-5.03, -0.044, 14.908], [-6.418, -10.369, 14.92], [-13.485, -3.016, 14.92], [-11.107, 4.281, 14.91], [-4.231, -1.462, 13.406], [-7.522, -5.847, 13.406], [-3.291, -4.385, 13.406], [-10.343, 2.923, 13.406], [-6.582, -8.77, 13.406], [-13.634, -1.462, 13.406], [-9.403, 0.0, 13.406], [-5.171, 1.462, 13.406], [0.0, 0.0, 13.406], [-12.694, -4.385, 13.406], [-8.462, -2.923, 13.406], [-11.753, -7.308, 13.406], [-11.518, -0.731, 13.161], [-14.809, -5.116, 13.161], [-10.578, -3.654, 13.161], [-6.347, -2.192, 13.161], [-8.227, 3.654, 13.161], [-9.638, -6.577, 13.161], [-5.406, -5.116, 13.161], [-12.458, 2.192, 13.161], [-7.287, 0.731, 13.161], [-8.697, -9.501, 13.161], [-4.466, -8.039, 13.161], [-2.116, -0.731, 13.161], [-6.817, -0.731, 11.57], [-10.108, -5.116, 11.57], [-5.877, -3.654, 11.57], [-1.646, -2.192, 11.57], [-9.168, -8.039, 11.57], [-4.936, -6.577, 11.57], [-11.988, 0.731, 11.57], [-7.757, 2.192, 11.57], [-2.586, 0.731, 11.57], [-15.279, -3.654, 11.57], [-11.048, -2.192, 11.57], [-14.339, -6.577, 11.57], [-2.821, -5.847, 11.798], [-6.112, -10.232, 11.798], [-13.164, -2.923, 11.798], [-8.932, -1.462, 11.798], [-10.813, 4.385, 11.798], [-12.223, -5.847, 11.798], [-7.992, -4.385, 11.798], [-3.761, -2.923, 11.798], [-9.873, 1.462, 11.798], [-5.642, 2.923, 11.798], [-7.052, -7.308, 11.798], [-4.701, 0.0, 11.798], [-9.403, 0.0, 10.243], [-12.694, -4.385, 10.243], [-8.462, -2.923, 10.243], [-4.231, -1.462, 10.243], [-11.753, -7.308, 10.243], [-7.522, -5.847, 10.243], [-3.291, -4.385, 10.243], [-10.343, 2.923, 10.243], [-5.171, 1.462, 10.243], [-6.582, -8.77, 10.243], [-13.634, -1.462, 10.243], [0.0, 0.0, 10.243], [-5.406, -5.116, 9.974], [-8.697, -9.501, 9.974], [-4.466, -8.039, 9.974], [-11.518, -0.731, 9.974], [-2.116, -0.731, 9.974], [-14.809, -5.116, 9.974], [-10.578, -3.654, 9.974], [-6.347, -2.192, 9.974], [-12.458, 2.192, 9.974], [-8.227, 3.654, 9.974], [-9.638, -6.577, 9.974], [-7.287, 0.731, 9.974], [-11.988, 0.731, 8.351], [-15.279, -3.654, 8.351], [-11.048, -2.192, 8.351], [-6.817, -0.731, 8.351], [-14.339, -6.577, 8.351], [-10.108, -5.116, 8.351], [-5.877, -3.654, 8.351], [-1.646, -2.192, 8.351], [-7.757, 2.192, 8.351], [-9.168, -8.039, 8.351], [-4.936, -6.577, 8.351], [-2.586, 0.731, 8.351], [-7.992, -4.385, 8.642], [-5.642, 2.923, 8.642], [-7.052, -7.308, 8.642], [-2.821, -5.847, 8.642], [-4.701, 0.0, 8.642], [-6.112, -10.232, 8.642], [-13.164, -2.923, 8.642], [-8.932, -1.462, 8.642], [-3.761, -2.923, 8.642], [-10.813, 4.385, 8.642], [-12.223, -5.847, 8.642], [-9.873, 1.462, 8.642], [-3.291, -4.385, 7.176], [-6.582, -8.77, 7.176], [-13.634, -1.462, 7.176], [-9.403, 0.0, 7.176], [0.0, 0.0, 7.176], [-12.694, -4.385, 7.176], [-8.462, -2.923, 7.176], [-4.231, -1.462, 7.176], [-10.343, 2.923, 7.176], [-11.753, -7.308, 7.176], [-7.522, -5.847, 7.176], [-5.171, 1.462, 7.176], [-10.578, -3.654, 6.96], [-8.227, 3.654, 6.96], [-9.638, -6.577, 6.96], [-5.406, -5.116, 6.96], [-7.287, 0.731, 6.96], [-8.697, -9.501, 6.96], [-4.466, -8.039, 6.96], [-11.518, -0.731, 6.96], [-6.347, -2.192, 6.96], [-2.116, -0.731, 6.96], [-14.809, -5.116, 6.96], [-12.458, 2.192, 6.96]]}}], "notes_on_the_results": {"notes": ["in the first cell, the atoms of the sheet's lowest plane lie from 2.03 to 4.47 Å over the contact's top plane, and the barriers are means over places that differ by up to 0.23 eV", "in the second cell, the contact's top atoms have rearranged, by up to 0.44 Å over the learned potential's relaxation and DFT's, while the slab's underside was held flat, so the barriers and the step in the vacuum level include any change that this makes in the contact", "in the second cell, the atoms of the sheet's lowest plane lie from 2.05 to 4.47 Å over the contact's top plane, and the barriers are means over places that differ by up to 0.25 eV", "a bond in the sheet has changed by over 10%, so the barriers only say where the free sheet's edges would lie"]}, "run_times": ["starting structure from the learned potential PET-MAD, 2 runs (174 to 198 atoms): 218 to 233 s each on 16 vCPUs (AMD EPYC).", "r²SCAN+rVV10 relaxation in our DFT code, 6 runs (174 to 198 atoms): 1,774 to 5,682 s each on 60 vCPUs (AMD EPYC, Intel Xeon).", "r²SCAN+rVV10 single point in our DFT code, 2 runs (174 to 198 atoms): 469 to 547 s each on 60 vCPUs (AMD EPYC, Intel Xeon).", "r²SCAN+rVV10 single points on the whole and its two parts in our DFT code, 2 runs (174 to 198 atoms): 550 to 760 s each on 60 vCPUs (AMD EPYC)."]}